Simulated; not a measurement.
{"formula": "ScB3O6", "space_group": "C2", "property": "relaxed structure and formation energy", "method": {"name": "r²SCAN", "program": "dft", "known_error": "On oxides and halides in our tests, it missed measured formation enthalpies by 0.07 eV per atom and volumes by 1% on average. Its competing phases and elements may have used any of our builds. Put on one zero, their energies agreed within 0.13 meV per atom in nine of ten, but about one magnetic run in fifty ended in another state."}, "notes": ["The hull is built from a list of measured and predicted phases of these elements, in the same method. Most of those were relaxed by a learned potential and then loosely by DFT, which in a few left the potential's cell as it was.", "In our tests the cohesive energies of 22 transition metals missed by 0.4 eV per atom on average, and a compound carries its elements' errors in proportion.", "A label such as B1 counts that element's sites, in the structure's order.", "The formation energy is relative to hcp Sc (ferromagnetic in r²SCAN, unlike the real metal; the moments lower that metal by about 40 meV per Sc atom), α-rhombohedral B and O₂ molecules.", "Our list of phases has no other structure of this formula, so none was compared.", "The gap in r²SCAN is typically 20 to 30% too narrow, by our tests."], "values": {"formation_energy_eV_per_atom": -2.875, "energy_above_hull_meV_per_atom": 42, "cohesive_energy_eV_per_atom": 6.84, "band_gap_eV": 4.8, "gap_is_direct": false, "least_direct_gap_eV": 5.07, "density_g_per_cm3": 2.51, "volume_Å3_per_atom": 11.48, "magnetic_order": "none", "dimensions_of_bonding": 3, "is_polar": true, "nearest_neighbours_Å": {"B–O": 1.33, "Sc–O": 2.08}, "neighbours": {"Sc": "6 O (4 at 2.08 and 2 at 2.31 Å)", "B1": "4 O (2 at 1.42 and 2 at 1.49 Å)", "B2": "3 O (1 at 1.33, 1 at 1.38 and 1 at 1.40 Å)", "O1": "2 B at 1.40 and 1.49 Å (124° apart) and 1 Sc at 2.08 Å", "O2": "2 B at 1.33 and 1.42 Å (132° apart)", "O3": "1 B at 1.38 Å and 2 Sc at 2.08 and 2.31 Å"}, "lowest_mixture_of_other_formulas": [{"formula": "Sc3B5O12", "space_group": "Pmna", "share_of_atoms": 0.667, "formation_energy_eV_per_atom": -3.104, "structure_is_from": "the Materials Project"}, {"formula": "B2O3", "space_group": "P3_121", "share_of_atoms": 0.333, "formation_energy_eV_per_atom": -2.544, "structure_is_from": "the Materials Project"}], "energy_above_that_mixture_meV_per_atom": 42}, "structure": {"cell": {"a": 6.078, "b": 5.854, "c": 6.479, "beta": 94.95}, "sites": [["Sc", "2a", 0, 0, 0], ["B", "2b", 0, 0.8787, 0.5], ["B", "4c", 0.2181, 0.1877, 0.7052], ["O", "4c", 0.0531, 0.0212, 0.6874], ["O", "4c", 0.1869, 0.7414, 0.4657], ["O", "4c", 0.2458, 0.7659, 0.0943]], "relaxed_in": "r²SCAN", "before_relaxation": {"source": "a calculated one, made by putting other elements into a structure from the Materials Project or the Crystallography Open Database and relaxing it with the learned potential PET-OMat", "space_group": "C2", "cell": {"a": 6.109, "b": 5.968, "c": 6.543, "beta": 93.88}, "sites": [["Sc", "2a", 0, 0, 0], ["B", "2b", 0, 0.8959, 0.5], ["B", "4c", 0.2183, 0.1996, 0.7057], ["O", "4c", 0.0525, 0.0357, 0.6874], ["O", "4c", 0.1879, 0.7606, 0.4646], ["O", "4c", 0.2434, 0.77, 0.0926]]}}, "notes_on_the_results": {"notes": ["DFT reaches this structure both by itself and after a learned potential has taken the relaxation's first steps. No distortion of lower symmetry was looked for, except any that an order of spins or orbitals brings, so the crystal may be unstable against one.", "Through its 6 O, Sc shares edges with 2 B, and corners with 4 Sc (Sc–O–Sc 148°) and 4 B. Through its 4 O, B1 shares corners with 2 Sc and 4 B (B–O–B 124 to 132°). Through its 3 O, B2 shares an edge with 1 Sc, and corners with 1 Sc and 2 B (B–O–B 124 to 132°).", "No moments survive from a start with parallel spins.", "The band gap is indirect, from the zone-boundary point k = (1, 0, 0) to Γ. The least direct gap lies at the zone-boundary point k = (1, 0, 0). Here k is in the reciprocal axes of the conventional cell."]}, "run_times": {"relaxation_and_ground_state": ["r²SCAN single point, 3 runs (10 atoms): from 6 s to 16 s (both of those: 96 k-points, spin-polarised) on 4 vCPUs, summing to 37 s.", "r²SCAN relaxation, 2 runs (10 atoms): 9 s (75 k-points, 8 steps) and 18 s (96 k-points, 7 steps) on 4 vCPUs (Intel Xeon).", "r²SCAN single point with band energies, 2 runs (10 atoms, 96 k-points): 8 s (bands at 10 k-points) and 21 s (bands at 162 k-points) on 4 vCPUs (AMD EPYC).", "Together these used 6.2 vCPU-minutes."]}}